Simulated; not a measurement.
{"formula": "Na2Mn2(C2O4)3·2H2O", "space_group": "P2_1/c", "property": "refractive index and optical absorption", "method": {"name": "r²SCAN+U+rVV10 by independent particles, moved to HSE06's gap, without excitons, local fields, phonons or spin–orbit coupling", "program": "dft", "known_error": "We have no test on magnets, and in our tests on 54 other crystals with direct gaps over 1.2 eV, it missed the refractive index measured below the gap by 3% on average."}, "notes": ["In a magnet one shift for all transitions is crude, and those within an ion's own shell, which colour many such crystals, are missing.", "The onsets share the error of HSE06's gap. We have no test on such salts of divalent manganese, and in our tests on ten ionic halides without moments, to which it gave 4 to 6 eV, HSE06 was 1.1 to 2.6 eV narrower than the measured band gap.", "The remaining notes are on the crystal's structure and ground state.", "In our tests on oxides of divalent Mn or Ni, the gap in r²SCAN with a U was mostly too narrow, by up to 1.8 eV.", "r²SCAN+U+rVV10 can choose the wrong magnetic order, or give one to a crystal that really has none."], "structure": {"cell": {"a": 5.931, "b": 15.628, "c": 7.014, "beta": 99.76}, "sites": [["Na", "4e", 0.0337, 0.1809, 0.1995], ["Mn", "4e", 0.2317, 0.102, 0.7981], ["H", "4e", 0.3306, 0.0222, 0.1505], ["H", "4e", 0.4602, 0.1133, 0.1616], ["C", "4e", 0.006, 0.5378, 0.0718], ["C", "4e", 0.29, 0.6577, 0.7009], ["C", "4e", 0.4413, 0.7389, 0.7432], ["O", "4e", 0.0782, 0.6694, 0.6552], ["O", "4e", 0.0912, 0.1059, 0.491], ["O", "4e", 0.1104, 0.526, 0.241], ["O", "4e", 0.3186, 0.0818, 0.1066], ["O", "4e", 0.3505, 0.2301, 0.7699], ["O", "4e", 0.3489, 0.6941, 0.2874], ["O", "4e", 0.3939, 0.5872, 0.7158]], "relaxed_in": "r²SCAN+U+rVV10 (U = 1.7 eV on Mn)", "starting_structure": "a measured one from the Crystallography Open Database"}, "values": {"refractive_index_at_long_wavelengths": 1.58, "electronic_permittivity": 2.49, "refractive_index_at_589_nm": 1.6, "refractive_index_at_589_nm_by_polarisation": {"at 9° from c": 1.51, "along b": 1.63, "nearly perpendicular to the bc plane": 1.65}, "birefringence_at_long_wavelengths": 0.131, "birefringence_at_589_nm": 0.141, "abbe_number": 43, "onset_of_direct_absorption_at_1_per_μm_eV": 4.19, "onset_above_band_gap_eV": 0.13, "onset_of_direct_absorption_at_10_per_μm_eV": 5.83, "direct_absorption_at_589_nm_per_μm": 0, "efficiency_of_an_ideal_solar_cell_0.5_μm_thick_by_direct_absorption_percent": 0.0}, "ground_state": {"method": "r²SCAN+U+rVV10", "program": "dft", "energy_above_hull_meV_per_atom": 83, "magnetic_order": "antiferromagnetic"}, "notes_on_the_results": {"notes": ["Every transition is moved up by 1.26 eV, which makes the least direct gap 4.07 eV, as in HSE06. That is also its band gap, to within 0.02 eV.", "The transition across r²SCAN+U+rVV10's least direct gap is forbidden or nearly so: its Kane energy 2|p|²/m is under 0.01 eV. No transition at that point up to 3.0 eV higher has a mean Kane energy of 1 eV.", "Some polarisation reaches 1 per μm at 4.14 eV, and each has done so by 4.40 eV. But they don't all reach it at once until 5.37 eV.", "Up to 11 eV, the mean ε₂, smoothed by 0.1 eV, has 5 peaks, of which the lowest in energy and the most prominent are 0.31 at 4.5 eV, 2.3 at 7.3 eV, 3.1 at 9.6 eV and 2.2 at 10.3 eV."]}, "run_times": {"this_property": ["HSE06 single point with band energies (112 atoms, 4 k-points, bands at 3 k-points, spin-polarised): 2.1 min on 32 vCPUs (AMD EPYC).", "r²SCAN+U+rVV10 single point with independent-particle optics (112 atoms, 36 k-points, 18-point k-mesh for the optics, 652 bands, k·p interpolation between the k-points, spin-polarised): 6.2 min on 16 vCPUs (AMD EPYC).", "r²SCAN+U+rVV10 single point with independent-particle optics (112 atoms, 36 k-points, 1 k-point for the optics, 202 empty bands, spin-polarised): 5.3 min on 16 vCPUs (AMD EPYC).", "Together these used 4.2 vCPU-hours."]}}